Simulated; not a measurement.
{"formula": "Hf2RuPdBi2", "space_group": "I-42d", "property": "spin–orbit splittings at the band edges", "method": {"name": "r²SCAN with spin–orbit coupling", "program": "dft", "known_error": "In our tests on 11 semiconductors with no atom heavier than tellurium, r²SCAN's split-off energies were typically 5% under the measured ones (in Carrier and Wei, arXiv:cond-mat/0403409), while its gaps are usually too narrow, and its spin splittings have had only one test against measurement (Sakano et al., arXiv:1205.3005)."}, "notes": ["The bands, and so the gap, were made self-consistent with spin–orbit coupling, with no atom moved.", "Coordinates of k are in the reciprocal axes of the conventional cell.", "The remaining notes are on the crystal's structure and ground state.", "Without spin–orbit coupling, the gap in r²SCAN of a compound of Pb, Bi or Po can be far wider than the real one, as it is in PbTe and Bi₂Te₃."], "structure": {"cell": {"a": 6.424, "c": 12.797}, "sites": [["Hf", "8d", 0.2403, 0.25, 0.125], ["Ru", "4a", 0, 0, 0], ["Pd", "4b", 0, 0, 0.5], ["Bi", "8d", 0.7517, 0.25, 0.125]], "relaxed_in": "r²SCAN", "starting_structure": "a calculated one from the Open Quantum Materials Database"}, "values": {"r²SCAN_gap_without_the_coupling_eV": 0.34, "r²SCAN_gap_with_the_coupling_eV": 0.37, "valence_top_at": "near k = (0.01, 0.01, 0)", "conduction_bottom_at": "Γ", "valence_spin_splitting_meV": 6, "valence_spin_splitting_coefficient_α_eV_Å": 0.19, "conduction_spin_splitting_meV": 0, "conduction_spin_splitting_coefficient_α_eV_Å": 0.05}, "ground_state": {"method": "r²SCAN", "program": "dft", "energy_above_hull_meV_per_atom": 31, "magnetic_order": "none"}, "notes_on_the_results": {"notes": ["Without the coupling, the valence edge at Γ has three levels within 20 meV. With it, the second pair of levels there lies 13 meV lower than the first, and the third 189 meV lower. The closest fit to one threefold level has a split-off energy of 182 meV. That doesn't count as a value, since without the coupling another level lies 727 meV lower, and the coupling here may be strong enough to mingle the two.", "Without the coupling, the conduction edge isn't a threefold level that lies clear of the other bands, so it gets no split-off energy.", "Spins at the valence edge: the band's two branches lie 5.8 meV apart. The edge lies 0.014 Å⁻¹ from Γ, where time reversal makes them meet, and 1.1 meV higher than the band there. Near Γ they part by 2αk, with a linear coefficient α of 0.19 eV Å across [0 0 1] and next to nothing along it. The spins turn the opposite way to k as k goes round the point, in Dresselhaus's pattern. Their component along any one axis makes up at most 50% of their squared length, with each direction of k weighted by its splitting squared. Rashba's pattern makes up 0% of the spins' squared length, with the same weights.", "Spins at the conduction edge: the band's two branches lie within 1 meV of each other. Near Γ they part by 2αk, with a linear coefficient α of 0.05 eV Å across [0 0 1] and next to nothing along it. The spins turn the opposite way to k as k goes round the point, in Dresselhaus's pattern. Their component along any one axis makes up at most 50% of their squared length, with each direction of k weighted by its splitting squared. Rashba's pattern makes up 0% of the spins' squared length, with the same weights."]}, "run_times": {"this_property": ["r²SCAN+SOC single point with band energies (12 atoms, 75 k-points, with a search for the band edges over many further k-points): 62 s on 16 vCPUs (AMD EPYC)."]}}